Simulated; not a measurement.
{"formula": "C7H8O9PbS", "space_group": "P-1", "property": "spin–orbit splittings at the band edges", "method": {"name": "r²SCAN with spin–orbit coupling", "program": "dft", "known_error": "In our tests on 11 semiconductors with no atom heavier than tellurium, r²SCAN's split-off energies were typically 5% under the measured ones (in Carrier and Wei, arXiv:cond-mat/0403409), while its gaps are usually too narrow, and its spin splittings have had only one test against measurement (Sakano et al., arXiv:1205.3005)."}, "notes": ["The bands, and so the gap, were made self-consistent with spin–orbit coupling, with no atom moved.", "The crystal has an inversion, which with time reversal keeps every level twofold, so no band's spins are split.", "Coordinates of k are in the reciprocal axes of the conventional cell.", "The remaining notes are on the crystal's structure and ground state.", "The gap in r²SCAN+rVV10 is typically 20 to 30% too narrow, by our tests."], "values": {"r²SCAN_gap_without_the_coupling_eV": 3.48, "r²SCAN_gap_with_the_coupling_eV": 3.47, "valence_top_at": "near k = (0.42, 0.42, 0)", "conduction_bottom_at": "Γ", "valence_spin_splitting_meV": 0, "valence_spin_splitting_coefficient_α_eV_Å": 0, "conduction_spin_splitting_meV": 0, "conduction_spin_splitting_coefficient_α_eV_Å": 0}, "structure": {"cell": {"a": 7.459, "b": 7.522, "c": 9.477, "alpha": 78.98, "beta": 78.69, "gamma": 93.51}, "sites": [["Pb", "2i", 0.216, 0.015, 0.1383], ["H", "2i", 0.0635, 0.8609, 0.4892], ["H", "2i", 0.1311, 0.4153, 0.851], ["H", "2i", 0.1415, 0.6825, 0.9676], ["H", "2i", 0.2156, 0.5389, 0.0737], ["H", "2i", 0.3225, 0.5601, 0.3077], ["H", "2i", 0.4414, 0.2771, 0.2386], ["H", "2i", 0.4274, 0.1436, 0.4963], ["H", "2i", 0.5465, 0.3002, 0.0744], ["C", "2i", 0.0129, 0.7275, 0.7302], ["C", "2i", 0.1264, 0.6072, 0.6544], ["C", "2i", 0.1744, 0.4477, 0.7322], ["C", "2i", 0.1823, 0.6465, 0.4989], ["C", "2i", 0.272, 0.3275, 0.6611], ["C", "2i", 0.2797, 0.5277, 0.4265], ["C", "2i", 0.3242, 0.3678, 0.5061], ["O", "2i", 0.0353, 0.3046, 0.1306], ["O", "2i", 0.0404, 0.1362, 0.3479], ["O", "2i", 0.1391, 0.0533, 0.8721], ["O", "2i", 0.1411, 0.7988, 0.4181], ["O", "2i", 0.2345, 0.6679, 0.0284], ["O", "2i", 0.3719, 0.0049, 0.664], ["O", "2i", 0.4224, 0.2859, 0.1385], ["O", "2i", 0.4192, 0.2594, 0.4295], ["O", "2i", 0.4546, 0.1581, 0.851], ["S", "2i", 0.3148, 0.1226, 0.7673]], "relaxed_in": "r²SCAN+rVV10", "starting_structure": "a measured one from the Crystallography Open Database"}, "ground_state": {"method": "r²SCAN+rVV10", "program": "dft", "energy_above_hull_meV_per_atom": 122, "magnetic_order": "none"}, "notes_on_the_results": {"notes": ["Without the coupling, neither edge is a threefold level that lies clear of the other bands, so no split-off energy is given.", "The remaining notes are on the crystal's structure and ground state.", "Its volume ends 5% smaller than in the measured structure from which it began. The calculation leaves out thermal and zero-point expansion."]}, "run_times": {"this_property": ["r²SCAN single point, 2 runs (52 atoms): 8 s (18 k-points) and 30 s (80 k-points) on 16 vCPUs (AMD EPYC).", "r²SCAN single point with band energies, 3 runs (52 atoms, 18 k-points): from 10 s (bands at 15 k-points) to 31 s (bands at 107 k-points) on 16 vCPUs (AMD EPYC), summing to 56 s.", "r²SCAN+SOC single point with band energies (52 atoms, 18 k-points, with a search for the band edges over many further k-points): 45 s on 16 vCPUs (AMD EPYC).", "Together these used 37 vCPU-minutes."]}}